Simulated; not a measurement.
{"formula": "Sr6Y2Al4O15", "space_group": "C2", "property": "point defect", "of": {"defect": "Al vacancy", "site": ["Al", "4c", 0.1907, 0.0522, 0.7561]}, "method": {"name": "r²SCAN supercell at one k-point, searched from several starting structures in PBEsol, corrected for its size, and set against HSE06's band edges", "program": "VASP 6.6.1, with our DFT code for the band edges and the permittivity, and pydefect 0.10.1 for the correction"}, "notes": ["Each charge's spin was chosen at a k-point that splits degenerate levels, and in PBEsol unless another came close there, so a higher one may be the true one. Only the nearest neighbours are listed, so longer bonds may be left out.", "The remaining notes are on the crystal's structure and ground state.", "The gap in r²SCAN is typically 20 to 30% too narrow, by our tests."], "caution": "Some of these results are doubtful; see the notes after them.", "structure": {"cell": {"a": 17.579, "b": 5.732, "c": 7.698, "beta": 90.75}, "sites": [["Sr", "2a", 0, 0, 0], ["Sr", "2b", 0, 0.9354, 0.5], ["Sr", "4c", 0.1591, 0.5645, 0.9672], ["Sr", "4c", 0.1733, 0.5452, 0.5043], ["Y", "4c", 0.157, 0.0405, 0.2463], ["Al", "4c", 0.013, 0.5006, 0.2267], ["Al", "4c", 0.1907, 0.0522, 0.7561], ["O", "2a", 0, 0.5041, 0], ["O", "4c", 0.0432, 0.216, 0.272], ["O", "4c", 0.0706, 0.6139, 0.6918], ["O", "4c", 0.0883, 0.7041, 0.2589], ["O", "4c", 0.1371, 0.0327, 0.9482], ["O", "4c", 0.1591, 0.0401, 0.5372], ["O", "4c", 0.2399, 0.3199, 0.7668], ["O", "4c", 0.2394, 0.3292, 0.227]], "relaxed_in": "r²SCAN", "starting_structure": "a calculated one from the Materials Project"}, "values": {"stable_charges": null, "transition_levels": null, "formation_energy_with_fermi_level_at_valence_band_top_eV": null, "formation_energy_with_fermi_level_in_mid_gap_eV": null}, "ground_state": {"method": "r²SCAN", "program": "our DFT code", "energy_above_hull_meV_per_atom": 0, "magnetic_order": "none"}, "notes_on_the_results": {"notes": ["Charges from +3 to −3 were calculated, in a supercell of 81 atoms whose images lie 9.6 Å apart. There, at one mean-value k-point, away from Γ, VASP relaxed 62 defect structures with PBEsol, and then, with r²SCAN, the best at each charge that the defect held. A relaxation stops, often at its first step in the second functional, once it is predicted to gain under 4 meV more in the first or 8 meV in the second, and that gain is counted. One that runs out of steps may have up to 50 meV left. The size correction (after Kumagai and Oba) uses a static permittivity of 12 to 21 by axis. Of two sites it is on the one that is lowest at a charge of −3, by 0.04 eV in PBEsol. Its other charges were started only there, and on another site its levels may differ.", "The band edges are HSE06's, by our DFT code, 5.7 eV apart. Aligned by the mean electrostatic potential, HSE06's valence-band top lies 0.77 eV below r²SCAN's, and its conduction-band bottom 0.14 eV above r²SCAN's, whose gap is 4.82 eV with the supercell's settings. Unless it is said below, a deep level stays put while those edges move, so its depth changes by that edge's shift.", "The defect's levels aren't settled, since at a charge of −1 a run didn't finish or didn't settle.", "The study goes on without counting those runs of the defect, so none of the numbers below is settled. As the Fermi level rises through the gap, the defect's charge goes from +3 to +2, then +1, then −1, then −2, then −3. (+3/+2) lies 0.85 eV above the valence-band top and 4.87 eV below the conduction-band bottom. (+2/+1) lies 1.10 eV above the valence-band top and 4.62 eV below the conduction-band bottom. (+1/−1) lies 1.83 eV above the valence-band top and 3.89 eV below the conduction-band bottom. It takes more than one electron at once, but there the charge 0 lies 0.05 eV higher, so near that a negative U isn't shown. (−1/−2) lies 1.89 eV above the valence-band top and 3.84 eV below the conduction-band bottom. (−2/−3) lies 2.04 eV above the valence-band top and 3.69 eV below the conduction-band bottom.", "At a charge of −3, its 4 nearest O (at first 1.77 Å away) move by 0.1 to 0.4 Å outwards. At a charge of −2, with one unpaired electron and 70% of the atoms' spin on one O, its 4 nearest O (at first 1.77 Å away) move about 0.2 Å outwards. At a charge of −1, one O atom nearby moves 2.4 Å, into the empty site, and then has 1 O at 1.47 Å. At a charge of +1, one O atom nearby moves 1.5 Å towards the site, and then has 2 O at 1.46 Å. At a charge of +2, with one unpaired electron and 92% of the atoms' spin on four O, one O atom nearby moves 1.3 Å, and then has 1 O at 1.42 Å, while 2 other O atoms move 0.7 to 0.8 Å, and 4 atoms have between them formed 2 O–O bonds of 1.42 Å.", "Formation energy, not settled: 1.73 eV with the Fermi level in mid-gap (0.77 eV at the valence-band top and −6.86 eV at the conduction-band bottom), under the conditions of growth that favour the defect most, with a chemical potential, counted from the element at 0 K, of −7.15 eV for Al, in equilibrium with O₂ gas at 1000 K and 1 bar, solid SrY₂O₄ from the Materials Project and solid SrO from the Materials Project. Under the conditions that favour it least, it costs 6.90 eV more. Where the energy is below zero, the defect would form until it had moved the Fermi level.", "At a charge of −2 the defect can capture an electron from the conduction-band bottom, which frees 3.69 eV. Its luminescence isn't settled, since its levels aren't, so these numbers are only for information. The atoms then move, by 3.9 amu^½ Å in mass-weighted distance, and give 1.25 eV to phonons, so the emission peaks at 2.44 eV. Of that relaxation, 0.44 eV is the correction for the cell's size, mostly for the ions' polarisation beyond it. The motion and its forces are only those within the cell. By the forces that set off that motion, the phonons' mean energy is 49 meV, and so the Huang–Rhys factor is 25. That makes the band 0.58 eV wide at half its height in the cold, and 0.68 eV at 300 K. The two states' parabolas cross 1.2 eV up, which is the classical barrier to capture without light. Any error in HSE06's gap passes into these energies.", "At a charge of −1 and −3 at least one starting structure didn't settle, or rearranged the whole cell, and is left out. At a charge of −1 or above, the vacancy's holes can bond the anions around it in many ways. So further starting structures brought those anions together, or moved one towards the empty site. The most promising new structures, if any, were also relaxed in r²SCAN, and count where it finds them clearly lower. A still lower one isn't ruled out. The spin isn't settled, since with two unpaired electrons the charge of +3 lies only about 0.02 eV higher than with none."], "on_the_method": {"known_error": "This sort of defect wasn't checked systematically, but donors' levels deeper than 0.1 eV were 0.4 eV from measured ones on average, and anion vacancies' 0.6 eV; formation energies were 0.5 eV off for Schottky and Frenkel pairs, nearly all in halides, and a like calculation of neutral oxygen vacancies was 0.8 eV off."}}, "run_times": {"this_property": ["Our DFT code, r²SCAN single point (27 atoms, 24 k-points): 19 s on 4 vCPUs (AMD EPYC).", "Our DFT code, HSE06 single point with band energies (27 atoms, 15 k-points, bands at 3 k-points): 2.1 min on 16 vCPUs (AMD EPYC).", "Our DFT code, r²SCAN single point with band energies (27 atoms, 50 k-points, bands at 4 k-points): 12 s on 16 vCPUs (AMD EPYC).", "Our DFT code, r²SCAN DFPT Γ-point phonons, permittivity and Born charges with their ground state (27 atoms, 24 k-points, further k-points of its own for the field's response): 1.9 min on 16 vCPUs (AMD EPYC).", "pydefect, finite-size charge corrections, 67 runs: 2 to 4 s each on 4 vCPUs, summing to 2.7 min.", "Its runs, timed or not, include those on the perfect crystal, and any on an element, but not those behind its hull of competing phases."]}}